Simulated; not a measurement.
{"formula": "Cr2RhTe6", "space_group": "P-31m", "property": "magnetic ground state among collinear orders", "method": {"name": "r²SCAN+rVV10", "program": "dft", "known_error": "On metals of V to Ni other than oxides and halides in our tests, it told rightly whether a magnet has a net moment or is an antiferromagnet in 82 of 96, made strong magnets' net moments 14% too large on average, and gave moments to 13 of 22 that have no magnetic order. Its competing phases and elements may have used any of our builds. Put on one zero, their energies agreed within 0.13 meV per atom in nine of ten, but about one magnetic run in fifty ended in another state."}, "notes": ["The moments are spins alone, and a site's is that within a sphere whose radius is about 0.4 of its atom's shortest bond.", "The values with spin–orbit coupling rest on a further run, with no atom moved and the spins started along c. All the others leave it out.", "Plain r²SCAN's moments in the antiferromagnetic metals that we tested were about right where the measured ones are large, but 1 to 2 μB too high where those are about 2 μB or less. Plain r²SCAN also gives moments, small or large, to many metals that have no magnetic order."], "caution": "Some of these results are doubtful; see the notes after them.", "structure": {"cell": {"a": 6.691, "c": 5.913}, "sites": [["Cr", "2c", "1/3", "2/3", 0], ["Rh", "1a", 0, 0, 0], ["Te", "6k", 0.3293, 0, 0.253]], "relaxed_in": "r²SCAN+rVV10", "starting_structure": "a calculated one from the Alexandria database"}, "values": {"magnetic_order": "antiferromagnetic", "kind_of_order_is_decided_in_this_method": true, "net_moment_μB_per_formula_unit": 0.0, "site_moments_μB": {"Cr": [3.02, -3.02], "Rh": [0.06, -0.06], "Te": [0.11, -0.11]}, "with_spin_orbit": {"sizes_of_spin_moments_μB": {"Cr": 3.03}}, "without_it_on_the_same_k_points": {"sizes_of_spin_moments_μB": {"Cr": 3.02}}, "list_of_orders": [{"order": "the ground state's order (spins opposed in none of the Cr–Cr pairs at 3.83 Å and all at 6.02 Å)", "energy_meV_per_magnetic_atom": -9.9}, {"order": "parallel spins", "energy_meV_per_magnetic_atom": 0}, {"order": "spins opposed in 1/3 of the Cr–Cr pairs at 3.83 Å and none at 6.02 Å", "energy_meV_per_magnetic_atom": 22}, {"order": "spins opposed in 1/3 of the Cr–Cr pairs at 3.83 Å and all at 6.02 Å", "energy_meV_per_magnetic_atom": 36}, {"order": "spins opposed in all of the Cr–Cr pairs at 3.83 Å and all at 6.02 Å", "energy_meV_per_magnetic_atom": 42}]}, "ground_state": {"method": "r²SCAN+rVV10", "program": "dft", "energy_above_hull_meV_per_atom": 54}, "notes_on_the_results": {"notes": ["By their coarse meshes of k-points, the list's energies can be several meV off.", "Spins are parallel out to 3.86 Å, and opposed in all of the Cr–Cr pairs at 5.91 Å and in none at 6.69 Å. The spins form alternating (001) layers, 5.9 Å apart.", "This is the lowest state found from 13 collinear starts. The list's distances and energies, per Cr, are from rougher runs with fewer k-points, on the structure relaxed from parallel spins. With the two compared states relaxed and with the full k-points, this state lies 15.7 meV per Cr below parallel spins. The list leaves out further states, from +45 up."]}}